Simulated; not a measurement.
{"material": "amorphous Ge₁₂Te₄₉Se₃₉", "family": "infrared chalcogenide glasses", "design": {"base": "Te", "second": "Ge", "second_percent": 12, "third": "Se", "third_percent": 39, "fourth": null, "fourth_percent": 0}, "nominal_atomic_percent": {"Ge": 12.0, "Se": 39.0, "Te": 49.0}, "method": "A learned potential (a NEP) cooled 6 melts of about 100 atoms (starting temperature 1200 K) at 0.7 K/ps, under 0.3 GPa, and another, PET-MAD, annealed them. r²SCAN+rVV10 then relaxed each glass's atoms and volume at 0 K. The melts were cooled under a load, which was chosen to bring six trial glasses near their measured densities. So fast a quench leaves more disorder than a real glass has, and the composition may really crystallise or unmix. VASP then calculated the cells in r²SCAN+rVV10 at one k-point, without spin. A cell counts as relaxed if no force is over 0.15 eV/Å. A learned potential proposes how the ions follow a strain or a field, and directions in which it slides are pinned. That can leave one cell's modulus a fifth too high. The moduli are Voigt's averages, an upper bound. Neighbours are counted within 0.4 Å of the sum of their covalent radii but not across four-membered rings, and their means are over the atoms. The mean bond length averages each kind of bond's median. The formation energy is from the elements' crystals and molecules, whose runs had their own cutoff and k-meshes, with no correction. The electrons' responses are plain r²SCAN's. The spectrum is of independent electrons on a finer mesh, with the empty bands raised by HSE06's shift. Tauc's line is fitted where α is 100,000 to 400,000 per cm. The index is at 1550 nm, from that spectrum alone. The index leaves out the defects' absorption, below the Tauc gap or under 0.25 eV in r²SCAN. A nearly gapless cell's index can be a fifth from the others'.", "check_against_measurements": {"summary": "Against measurements on chalcogenide films and glasses, this method's mean error, and its root-mean-square error in a change, were: density 3% low and 4% (32 cases, and 1 with no value); Young's modulus 14% low and 20% (32 cases); index 7% high and 11% (18 cases); dielectric constant κ 4% high and 24% (8 cases, and 2 with no value); Tauc gap 22% low and 29% (27 cases). Over amorphous materials of all sorts, they were 1% high and 2% for 50 bond lengths, and 1% high and 13% for 53 coordination numbers. Between like materials the Tauc gap did no better than predicting no change. There were too few cases to judge dielectric constant κ. No formation energy or thermal conductivity was compared.", "properties": {"density": {"bar": "met", "least_change_taken_as_resolved": "10%"}, "Young's modulus": {"bar": "missed, with an error in a change of 20%, against a bar of 13% and 44% for predicting no change", "least_change_taken_as_resolved": "22%"}, "refractive index": {"bar": "missed, with an error in a change of 11%, against a bar of 3.5% and 22% for predicting no change", "least_change_taken_as_resolved": "13%"}, "mean bond length": {"bar": "missed, with an error in a change of 2.7% among films, against a bar of 2% and 22% for predicting no change", "least_change_taken_as_resolved": "4%"}, "mean coordination number": {"bar": "missed, with an error in a change of 13% (15% among films), against a bar of 10% and 69% for predicting no change", "least_change_taken_as_resolved": "17%"}}, "failed": {"Tauc gap, between like materials": "an error in a change of 29%, against a bar of 9% and 24% for predicting no change"}}, "remarks": ["Tauc's line is fitted to the cells' mean r²SCAN spectrum of independent electrons, raised by that much, where α is 100,000 to 400,000 cm⁻¹."], "density_g_per_cm3": {"mean": 5.008, "standard_error": 0.026, "cells": 6}, "youngs_modulus_gpa": {"mean": 16.417, "standard_error": 1.08, "cells": 6}, "refractive_index": {"mean": 3.76, "standard_error": 0.092, "cells": 4}, "static_dielectric_constant": {"mean": 22.348, "standard_error": 0.504, "cells": 3}, "tauc_gap_ev": {"mean": 0.748, "standard_error": 0.048, "cells": 4}, "mean_coordination": {"mean": 2.317, "standard_error": 0.02, "cells": 6}, "mean_bond_length_angstrom": {"mean": 2.578, "standard_error": 0.004, "cells": 6}, "formation_energy_ev_per_atom": {"mean": 0.003, "standard_error": 0.002, "cells": 6}, "reuss_lower_bound_on_youngs_modulus_gpa": 14.921, "neighbours": {"Ge": {"Se": {"number": 3.625, "median_distance_angstrom": 2.386}, "Te": {"number": 0.375, "median_distance_angstrom": 2.613}}, "Se": {"Ge": {"number": 1.115, "median_distance_angstrom": 2.386}, "Se": {"number": 0.085, "median_distance_angstrom": 2.378}, "Te": {"number": 0.769, "median_distance_angstrom": 2.582}}, "Te": {"Ge": {"number": 0.092, "median_distance_angstrom": 2.613}, "Se": {"number": 0.612, "median_distance_angstrom": 2.582}, "Te": {"number": 1.476, "median_distance_angstrom": 2.81}}}, "spectrum": {"note": "Near and below the gap it includes the defect states that so fast a quench leaves.", "photon_energy_ev": [0.2, 0.7, 1.2, 1.7, 2.2, 2.7, 3.2, 3.7], "epsilon_2": [0.0, 2.952, 3.681, 8.989, 11.492, 12.455, 11.871, 10.072]}, "notes_on_the_results": {"remarks": ["Cell 1 gave no response to a field. Its ε∞ was very uneven or far too large, as a level in the gap can make it, and is left out.", "HSE06's highest filled and lowest empty levels at Γ, which may be a defect's, lie 0.83, 0.78, 1.09, 1.09 eV apart in the cells. It puts the six levels on each side of the gap 0.38 eV further apart, on average, than r²SCAN does.", "The cells' own indices are 4.096, 3.675, 3.678, 3.658, and those cells' mean density is 5.042 g/cm³.", "These cells' mean spectrum absorbs at the index's wavelength (α is about 20,000 cm⁻¹), so that figure is the real part."]}, "run_times": ["melt and quench on a learned NEP in LAMMPS, and an anneal on PET-MAD-S 1.6, 6 runs (100 atoms): 1,088 to 1,169 s each on 4 vCPUs (AMD EPYC).", "r²SCAN+rVV10 relaxation in VASP, 6 runs (100 atoms): 899 to 3,260 s each on 16 vCPUs (AMD EPYC, Intel Xeon).", "r²SCAN response to a field in VASP, 4 runs (100 atoms): 3,242 to 14,301 s each on 16 vCPUs (AMD EPYC, Intel Xeon).", "r²SCAN+rVV10 force constants in VASP, 4 runs (100 atoms): 783 to 1,139 s each on 16 vCPUs (AMD EPYC).", "r²SCAN+rVV10 elastic constants in VASP, 6 runs (100 atoms): 973 to 3,194 s each on 16 vCPUs (AMD EPYC, Intel Xeon).", "HSE06 levels in VASP, 4 runs (100 atoms): 242 to 347 s each on 16 vCPUs (AMD EPYC).", "r²SCAN optical spectrum in VASP, 4 runs (100 atoms): 476 to 950 s each on 16 vCPUs (AMD EPYC, Intel Xeon)."]}